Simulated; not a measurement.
{"formula": "Tl3Sm3NpS8", "space_group": "R-3m", "property": "magnetic ground state among collinear orders", "method": {"name": "r²SCAN+rVV10", "program": "our DFT code", "known_error": "On compounds of Ce, Yb and the actinides in our tests, it told rightly whether a magnet has a net moment or is an antiferromagnet in 29 of 41, and gave moments to 30 of 43 that have no magnetic order."}, "notes": ["The moments are spins alone, and a site's is that within a sphere whose radius is about 0.4 of its atom's shortest bond.", "The values with spin–orbit coupling rest on a further run, with no atom moved and the spins started along c. All the others leave it out. That run, and the one without it on the same k-points, are VASP's in r²SCAN, since our DFT code can't add it with our PAW files that hold 4f electrons in the core. VASP's hold them there too. A small change in an actinide's spin doesn't show that the coupling matters little.", "Sm is calculated as trivalent, with its 4f electrons held in the core, so their moment and levels are left out. Its PAW file is pslibrary's, regenerated with an added f projector that was set by agreement with VASP.", "Sm's empty 4f level may really lie below the conduction band, and narrow the gap.", "A partly filled 5f shell has several states in r²SCAN, and a calculation can end in one that is up to 0.1 eV per atom above the lowest, with another gap and another ranking of the magnetic orders.", "The moments on neptunium are the spins alone, without the orbital moment, which opposes the spin and is usually as large or larger. The real moments on neptunium, and their order, may be quite different, or they may vanish.", "r²SCAN puts the filled 5f levels of neptunium too high and the empty ones too low, so the real gap may be much wider than r²SCAN's.", "The ground state's values with spin–orbit coupling are our DFT code's without it, plus the changes that VASP finds in r²SCAN, since our DFT code can't add it with our PAW files that hold 4f electrons in the core."], "caution": "Some of these results are doubtful; see the notes after them.", "values": {"magnetic_order_without_4f_moments": "antiferromagnetic", "kind_of_order_is_decided_in_this_method": false, "net_moment_without_4f_moments_μB_per_formula_unit": 0.0, "site_moments_without_4f_moments_μB": {"Np": [2.94, -2.94]}, "with_spin_orbit": {"sizes_of_spin_moments_without_4f_moments_μB": {"Np": 2.8}}, "without_it_on_the_same_k_points": {"sizes_of_spin_moments_without_4f_moments_μB": {"Np": 2.92}}, "list_of_orders_from_another_structure_or_filling": [{"order": "the ground state's order (spins opposed in 2/3 of the Np–Np pairs at 8.11 Å and 2/3 at 8.81 Å)", "energy_meV_per_magnetic_atom": -413}, {"order": "spins opposed in 2/3 of the Np–Np pairs at 8.11 Å and 1/3 at 8.81 Å", "energy_meV_per_magnetic_atom": -413}, {"order": "parallel spins", "energy_meV_per_magnetic_atom": 0}, {"order": "spins opposed in none of the Np–Np pairs at 8.11 Å and all at 8.81 Å", "energy_meV_per_magnetic_atom": 0.0}]}, "structure": {"cell": {"a": 8.125, "c": 22.36}, "sites": [["Tl", "9d", 0.5, 0, 0.5], ["Sm", "9e", 0.5, 0, 0], ["Np", "3a", 0, 0, 0], ["S", "6c", 0, 0, 0.2655], ["S", "18h", 0.1612, 0.8388, 0.0662]], "relaxed_in": "r²SCAN+rVV10", "starting_structure": "a calculated one from the Alexandria database"}, "ground_state": {"method": "r²SCAN+rVV10", "program": "our DFT code", "energy_above_hull_meV_per_atom": 31}, "notes_on_the_results": {"notes": ["By their coarse meshes of k-points, the list's energies can be several meV off.", "The magnetic order is undecided, since the states that were compared may fill their orbitals differently. The values are for the one that ends lowest. Spins are opposed in 2/3 of the Np–Np pairs at 8.12 Å and in 2/3 at 8.81 Å. The spins form alternating (012) layers, 6.0 Å apart. With its spins parallel, the net moment is 3.00 μB per formula unit, which counts the spin outside the spheres too.", "This is the lowest state found from seven collinear starts. The list's distances and energies, per Np, are from rougher runs with fewer k-points, on the structure to which parallel spins first relaxed. With the full k-points, this state lies 28 meV per Np below parallel spins. The list leaves out the state without moments, which lies at +1784. In the list, the states at 0 and 0.0 are metals.", "The starting structure's symmetry leaves electrons in a partly filled degenerate level, which this order's lower symmetry splits. Parallel spins weren't found with it split alike, so the difference between the two isn't a coupling of spins alone.", "Spin–orbit coupling, which the search of orders leaves out, splits an f shell's levels by itself, so the real crystal may gain nothing by distorting.", "The list is from before parallel spins gained 386 meV per Np, so its differences hold much of that gain, and aren't couplings of the spins."]}}